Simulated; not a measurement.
{"formula": "VPd5Pt5", "space_group": "P1", "property": "electric field gradients and quadrupole couplings", "method": {"name": "r²SCAN", "program": "our DFT code", "known_error": "These runs use our DFT code's usual PAW data, as the ground state did."}, "notes": ["The gradients are for atoms at rest. Vzz is the tensor's principal value of largest size. A coupling is the size of eQVzz/h, for the isotope's tabulated quadrupole moment Q (Stone, IAEA, INDC(NDS)-0833, 2021). A site's number counts its element's sites in the structure's order.", "Spin–orbit coupling is left out, which can move the gradients at and beside Pt. In our tests it moved some heavy elements' by next to nothing, and Bi's in Bi₂Se₃ by over half.", "The gradients are those of the magnetic state, whose order, uneven filling of the orbitals or slight distortion can give a site a gradient or an asymmetry that the structure's symmetry forbids. Where it makes a site's atoms differ, the largest is given. An NQR line leaves out the hyperfine field of that order, which would split it.", "The remaining notes are on the crystal's structure and ground state.", "r²SCAN can give a metal moments that are too large, or that the real one lacks, and can choose the wrong order."], "caution": "Some of these results are doubtful; see the notes after them.", "structure": {"cell": {"a": 4.778, "b": 4.783, "c": 7.311, "alpha": 90.04, "beta": 83.82, "gamma": 80.51}, "sites": [["V", "1a", 0, 0, 0], ["Pd", "1a", 0.0984, 0.7998, 0.6374], ["Pd", "1a", 0.1879, 0.6305, 0.2603], ["Pd", "1a", 0.2788, 0.4362, 0.9029], ["Pd", "1a", 0.5534, 0.8901, 0.8177], ["Pd", "1a", 0.7432, 0.532, 0.0812], ["Pt", "1a", 0.3751, 0.2555, 0.5383], ["Pt", "1a", 0.4617, 0.0756, 0.1704], ["Pt", "1a", 0.6438, 0.7128, 0.4494], ["Pt", "1a", 0.8325, 0.3356, 0.7263], ["Pt", "1a", 0.9166, 0.169, 0.352]], "relaxed_in": "r²SCAN", "starting_structure": "a calculated one from the Alexandria database"}, "values": {"sites": {"V": {"Vzz_1e21_V_per_m2": -0.96, "asymmetry": 0.92, "isotope": "51V", "quadrupole_coupling_size_MHz": 1.21, "highest_NQR_line_MHz": 0.236}, "Pd1": {"Vzz_1e21_V_per_m2": 2.78, "asymmetry": 0.25, "isotope": "105Pd", "quadrupole_coupling_size_MHz": 44.3, "highest_NQR_line_MHz": 13.1}, "Pd2": {"Vzz_1e21_V_per_m2": 3.61, "asymmetry": 0.34, "isotope": "105Pd", "quadrupole_coupling_size_MHz": 57.5, "highest_NQR_line_MHz": 16.9}, "Pd3": {"Vzz_1e21_V_per_m2": 4.02, "asymmetry": 0.62, "isotope": "105Pd", "quadrupole_coupling_size_MHz": 64.2, "highest_NQR_line_MHz": 18.1}, "Pd4": {"Vzz_1e21_V_per_m2": 3.02, "asymmetry": 0.89, "isotope": "105Pd", "quadrupole_coupling_size_MHz": 48.2, "highest_NQR_line_MHz": 13.0}, "Pd5": {"Vzz_1e21_V_per_m2": 4.27, "asymmetry": 0.43, "isotope": "105Pd", "quadrupole_coupling_size_MHz": 68.1, "highest_NQR_line_MHz": 19.8}, "Pt1": {"Vzz_1e21_V_per_m2": -1.71, "asymmetry": 0.52, "Vzz_axis": "at 80° to its shortest bond (to Pt)"}, "Pt2": {"Vzz_1e21_V_per_m2": 4.17, "asymmetry": 0.71, "Vzz_axis": "at 87° to its shortest bond (to Pd)"}, "Pt3": {"Vzz_1e21_V_per_m2": -2.63, "asymmetry": 0.6, "Vzz_axis": "towards a neighbouring Pd"}, "Pt4": {"Vzz_1e21_V_per_m2": 6.54, "asymmetry": 0.34, "Vzz_axis": "along its bonds to Pt and V"}, "Pt5": {"Vzz_1e21_V_per_m2": 5.98, "asymmetry": 0.26, "Vzz_axis": "along its bonds to Pt and V"}}}, "ground_state": {"method": "r²SCAN", "program": "our DFT code", "energy_above_hull_meV_per_atom": 45, "magnetic_order": "ferrimagnetic"}, "notes_on_the_results": {"notes": ["By Löwdin's projections in our DFT code, Pt2's d orbitals hold 8.97 electrons, and dxy + dx²−y² − (dxz + dyz)/2 − dz² is +0.07, with z along the axis of Vzz; Pt4's d orbitals hold 8.97 electrons, and dxy + dx²−y² − (dxz + dyz)/2 − dz² is +0.05, with z along the axis of Vzz; Pt5's d orbitals hold 8.95 electrons, and dxy + dx²−y² − (dxz + dyz)/2 − dz² is +0.06, with z along the axis of Vzz. These counts move charge from anions to cations, so they compare only between sites with like neighbours, and to about 0.03 electron. A positive imbalance makes Vzz more positive, but uneven p orbitals, which aren't counted, often outweigh it.", "The gradient at Pd1, Pd2, Pd3, Pd4, Pd5, Pt1, Pt2, Pt3, Pt4 and Pt5 is what is left of large parts that cancel. In our repeats of gradients over 0.3 × 10²¹ V/m² that passed our other checks, our DFT code's and VASP's sizes differed by over a quarter at 3 of 36 sites of Pd.", "At V, Pd1, Pd2, Pd3, Pd4 and Pd5, a coarser mesh of k-points may change the gradient by up to a quarter, or by 0.04 × 10²¹ V/m² where it is small.", "We haven't compared a gradient at Pt1, Pt2, Pt3, Pt4 and Pt5 with measurement, so the known error doesn't cover it.", "Where the asymmetry is near 1, Vzz's sign and axis say little."]}, "run_times": {"this_property": ["Our DFT code, r²SCAN single point with electric field gradients (11 atoms, 1,144 k-points, spin-polarised): 8.4 min on 16 vCPUs (Intel Xeon).", "Our DFT code, r²SCAN single point with electric field gradients on a coarser k-mesh as a check (11 atoms, 560 k-points, spin-polarised): 5.9 min on 16 vCPUs (Intel Xeon).", "Our DFT code, r²SCAN single point (11 atoms, 576 k-points, spin-polarised): 12 min on 16 vCPUs (Intel Xeon).", "Together these used 7.1 vCPU-hours."]}}